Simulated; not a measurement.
{"formula": "LaNb3O9", "space_group": "P2_1/m", "property": "surface energy and band edges", "of": {"face": "(1 0 -1)", "termination": "La, with 2 O at 0.16 Å beneath it as cut"}, "method": {"name": "r²SCAN on a slab, with HSE06 for the band edges that are marked so", "program": "dft", "known_error": "In our tests on ten faces, ionisation energies were on average 0.4 eV off in HSE06 and 0.8 in r²SCAN, and up to 1.1 and 1.7 too low (MgO), and seven faces' affinities 0.3 and 0.4 eV off on average, and up to 0.9 and 1.2; the surface energy is untested."}, "notes": ["The band edges are the crystal's own, and leave out the face's states in the gap.", "The cut breaks 5.4 La–O (2.48 Å) and 5.4 Nb–O (1.97 Å) bonds per nm², for the two new faces together.", "The slab is bare and stoichiometric. A learned potential (PET-OMat) chose its cut and starting positions, from which r²SCAN relaxed it, with its middle held. A reconstruction may have been missed.", "The remaining notes are on the crystal's structure and ground state.", "In a wide-gap oxide of Ti, V, Nb, Ta, Mo or W, the gap in r²SCAN is typically 0 to 15% below the measured edge of absorption, by our tests."], "structure": {"cell": {"a": 5.479, "b": 7.592, "c": 8.216, "beta": 91.99}, "sites": [["La", "2e", 0.033, 0.25, 0.4358], ["Nb", "2a", 0, 0, 0], ["Nb", "4f", 0.4774, 0.0079, 0.7014], ["O", "2e", 0.08, 0.25, 0.9868], ["O", "2e", 0.3599, 0.25, 0.6636], ["O", "2e", 0.4487, 0.25, 0.3105], ["O", "4f", 0.157, 0.5511, 0.7879], ["O", "4f", 0.2692, 0.5357, 0.4658], ["O", "4f", 0.3156, 0.5468, 0.1219]], "relaxed_in": "r²SCAN", "starting_structure": "a calculated one from the Alexandria database", "slab": {"atoms": 130, "thickness_A": 23.2, "surface_cell": {"a": 7.59, "b": 9.72, "gamma": 90.0}}}, "values": {"surface_energy_J_per_m2": 0.97, "ionisation_energy_eV": 6.1, "electron_affinity_eV": 3.03, "ionisation_energy_hse06_eV": 6.8, "electron_affinity_hse06_eV": 2.77, "gap_at_face_eV": 2.78, "filled_surface_states_above_valence_top_eV": 0.29, "tensile_surface_stress_averaged_over_directions_N_per_m": 1.3, "outer_atoms_move_out_from_slab_middle_A": {"La": -0.21}}, "ground_state": {"method": "r²SCAN", "program": "dft", "energy_above_hull_meV_per_atom": 0, "magnetic_order": "none"}, "notes_on_the_results": {"notes": ["Another cut of this face gives 1.0 J/m²."]}, "run_times": {"this_property": ["The learned potential PET-OMat, first guess at the structure, which DFT may not use (26 atoms): 7 s on 4 vCPUs (AMD EPYC).", "The learned potential PET-OMat, screening and relaxations of candidate slabs, 4 runs: from 1.7 min (at most 128 atoms, 1 face) to 9.5 min (at most 128 atoms, 13 faces) on 16 vCPUs (Intel Xeon), summing to 17 min.", "r²SCAN relaxation in a fixed cell, 8 runs (cell with vacuum): from 26 s (52 atoms, 9 k-points, 8 steps) to 2.1 min (156 atoms, 6 k-points, 10 steps) on 16 vCPUs (AMD EPYC), summing to 9.8 min.", "r²SCAN single point, 11 runs (cell with vacuum): from 18 s (52 atoms, 12 k-points) to 84 s (156 atoms, 6 k-points) on 16 vCPUs (AMD EPYC), summing to 6.6 min.", "r²SCAN single point, 4 runs: from 18 s (26 atoms, 36 k-points) to 43 s (52 atoms, 6 k-points, cell with vacuum) on 4 vCPUs (AMD EPYC), summing to 1.8 min.", "r²SCAN single point with band energies, 4 runs (cell with vacuum): from 56 s (78 atoms, 12 k-points, bands at 22 k-points) to 2.6 min (156 atoms, 6 k-points, bands at 14 k-points) on 16 vCPUs (AMD EPYC), summing to 7.1 min.", "r²SCAN single point with band energies, 2 runs (26 atoms, bands at 1 k-point): 13 s (16 k-points) and 15 s (24 k-points) on 4 vCPUs (AMD EPYC).", "HSE06 single point with band energies (26 atoms, 16 k-points, bands at 7 k-points): 39 s on 16 vCPUs (AMD EPYC).", "HSE06 single point, 4 runs (cell with vacuum): from 85 s (52 atoms, 6 k-points) to 1.9 min (78 atoms, 4 k-points) on 16 vCPUs (AMD EPYC), summing to 6.8 min.", "Together these used 13 vCPU-hours.", "These runs were for 4 cuts of its faces together."]}}